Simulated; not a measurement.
{"subject": "Diffusion of one Ge adatom on Si(100)-(2×1), with one Cl on each dimer atom", "series": ["Adatoms on Si(100)-(2×1), with one Cl on each dimer atom, in which the adatom changes"], "substrate": "The cell has Cl₈H₁₆Si₅₆ and one adatom, in 10.87 × 10.87 Å at 90°, and is 26.4 Å high. The slab was cut from the bulk crystal, with 7 atomic layers and an H-capped back. The lowest 2 layers and their H are held. Its lattice constants are r²SCAN+rVV10's. The clean slab was relaxed in each semilocal method, also from one random shake, which found nothing lower by over 0.02 eV.", "method": {"r²SCAN+rVV10": "Plane-wave PAW in the DFT code, with a cutoff of 510 eV (the middle of a smooth one), 2 × 2 k-points shifted off Γ, Gaussian smearing of 0.01 eV extrapolated to zero, and a dipole correction. Spin is collinear, with a free moment. Each site and saddle is converged to 0.03 eV/Å on DFT's own forces, and each saddle's DFT curvature along its path is negative or nearly zero, unless a doubt says otherwise. Forces had an SCF tolerance of 1e-6 eV an atom, which is looser than the default. Each energy had the default, and the program's search for lower electronic states.", "rev-vdW-DF2": "Converged in the same way in the same cell, with a cutoff of 510 eV. Its points began at r²SCAN+rVV10's, and it had no search of its own for other sites or paths.", "PBEsol": "Converged in the same way in the same cell, with a cutoff of 510 eV. Its points began at r²SCAN+rVV10's, and it had no search of its own for other sites or paths.", "HSE06+D3(BJ)": "Single points on r²SCAN+rVV10's structures, at 510 eV, with the search for lower electronic states. D3 has its published weights, under which its coefficients can jump along a path, so the barriers are HSE06's without it. Only each route's highest saddle was repeated.", "search": "The learned potential PET-MAD-S v1.6.0, corrected to this case's 69 r²SCAN+rVV10 points, proposed the structures. From 14 unlike places it found 3 sites and traced 5 paths between sites. Exchange with the surface's atoms isn't covered. Every energy here is DFT's, but which sites a saddle joins, and the stability of each point in other directions, rest on that corrected potential. Two uncorrected potentials also relaxed starts on and between the surface's caps. DFT tried 4 proposals of theirs, which gave a site under the lowest until then. One more round let routes stop at minima beneath the surface that lie above the lowest site, and gave no clearly lower route on the corrected potential.", "left_out": "The energies have no zero-point or thermal part, and no spin–orbit coupling. The cell is neutral, and the surface has no defects but those named."}, "known_errors": ["Against 87 measured barriers on flat faces, mostly of metals, r²SCAN+rVV10's median error is 26% (0.08 eV), more often too high than too low, which misses our mark of 20%. Between cases that share an adatom or a substrate and differ by over 0.1 eV, it has the right order in 169 of 186 pairs, with a mean error of 47% of the mean difference. The measurements have errors too, and those of different laboratories sometimes differ severalfold. Only 9 of them aren't on metals (Ge(001), Si(001), TiO2(110), graphene), and there the median error is 31% (0.09 eV), or 26% in PBEsol.", "Against 26 measured adsorption energies of metal atoms, nearly all on metals, r²SCAN+rVV10's median error is 26% (0.53 eV; always guessing the measured median gives 15%), and it binds too strongly in 21. That misses our mark of 10%.", "A harder search from other starts, begun on another potential, was made for 19 random cases of this sort (4 slower ones, on the less symmetric faces above all, had not ended, and may do worse). It changed 1 of 18 barriers by over 0.03 eV (+0.12 eV), and 3 more had a value in only one of the searches. Rearranged structures are only met by chance, and it met one over 0.1 eV below the usual search's lowest in 4 of those cases. In one its lowest site was 0.1 eV (3%) lower.", "Thicker or wider slabs of this sort weren't tried with an adatom."], "meanings": "An adsorption energy is from the clean slab and the free atom, and is negative where the atom binds. A barrier for hopping is the highest saddle on the lowest route that was found from the adatom's lowest site to a copy of it, less that site's energy. A structure counts as rearranged, and not as a site, if an atom of the slab has left its place, or if the adatom lies over 2 Å below where it would touch the slab from above (by covalent radii). The capping Cl isn't counted in that height, so a site may lie between the caps or under them. At a site no such Cl has come off the slab.", "doubts": ["Some of these results are doubtful; see the notes after them."], "energies_eV": {"barrier for hopping, in the easiest direction": {"r²SCAN+rVV10": 1.206, "rev-vdW-DF2": 1.117, "PBEsol": 1.371, "HSE06": 1.021}, "adsorption energy": {"r²SCAN+rVV10": -1.721, "rev-vdW-DF2": -1.787, "PBEsol": -2.309, "HSE06+D3(BJ)": -1.722}, "adsorption energy in the rearranged structure": {"r²SCAN+rVV10": -2.361}}, "agreement_between_methods": ["The barrier for hopping spans 0.350 eV among these 4 methods, or 30% of their mean size.", "The adsorption energy spans 0.588 eV among these 4 methods, or 31% of their mean size.", "They agree on the sign of each energy that more than one of them gives."], "routes_in_r²SCAN+rVV10": {"barrier for hopping, in the easiest direction": "Routes of this height span the whole plane. On the corrected potential one of them has 4 moves, of 2.0, 3.9, 3.9 and 2.0 Å, and advances by (-5.4, 5.4) Å."}, "sites_and_saddles_in_r²SCAN+rVV10": {"lowest site": {"nearest_neighbours_A": "2 Si at 2.51, 1 Si at 2.57, 2 Si at 2.90", "height_over_the_clean_slab's_outermost_atom_A": -2.0, "most_displaced_atom_of_the_slab": "Cl, by 0.26 Å", "adatom's_Bader_charge_e": 0.1, "adatom's_Hirshfeld_moment_muB": 0.0, "highest_filled_and_lowest_empty_level_at_the_sampled_k_points_from_the_vacuum_eV": {"r²SCAN+rVV10": [-5.44, -4.65], "HSE06+D3(BJ)": [-5.61, -4.54]}, "atoms_around_the_adatom_A": "Ge 0.00 0.00 0.00; Si 2.19 -0.69 -1.02; Si -0.69 2.19 -1.02; Si 0.59 0.59 -2.43; Si 1.25 -2.62 0.08; Si -2.62 1.25 0.08; Cl 0.79 -2.28 2.08; Cl -2.29 0.79 2.08; Si -0.59 -3.42 -1.15; Si -3.43 -0.59 -1.15; Si -2.02 -2.02 -2.40; Si -0.72 -0.71 -3.87; Si 4.03 0.20 0.13; Si 0.19 4.03 0.13; Cl 3.51 0.65 2.07; Cl 0.65 3.51 2.07"}, "saddle of the hop": {"energy_over_the_lowest_site_eV": 1.206, "nearest_neighbours_A": "2 Cl at 2.48", "height_over_the_clean_slab's_outermost_atom_A": 1.3, "most_displaced_atom_of_the_slab": "Si, by 0.19 Å", "adatom's_Bader_charge_e": 0.63, "adatom's_Hirshfeld_moment_muB": 0.84, "cell's_moment_muB": 1.0, "adatom's_rough_share_of_the_motion_along_the_path": 0.78, "atoms_around_the_adatom_A": "Ge 0.00 0.00 0.00; Cl 1.02 1.80 -1.37; Cl -1.79 -1.02 -1.37; Cl 3.66 -0.94 -1.33; Cl 0.94 -3.66 -1.33; Si -2.31 -0.41 -3.42; Si 0.41 2.31 -3.42"}, "other site 1": {"energy_over_the_lowest_site_eV": 0.408, "nearest_neighbours_A": "2 Cl at 2.74, 2 Cl at 2.75, 4 Si at 3.23", "height_over_the_clean_slab's_outermost_atom_A": 0.32, "most_displaced_atom_of_the_slab": "Si, by 0.07 Å", "adatom's_Bader_charge_e": 0.5, "adatom's_Hirshfeld_moment_muB": 0.0, "highest_filled_and_lowest_empty_level_at_the_sampled_k_points_from_the_vacuum_eV": {"r²SCAN+rVV10": [-4.68, -4.2]}, "atoms_around_the_adatom_A": "Ge 0.00 0.00 0.00; Cl -0.04 -2.72 -0.32; Cl 2.73 0.04 -0.32; Cl -2.73 -0.04 -0.32; Cl 0.04 2.73 -0.32; Si -0.51 -2.18 -2.32; Si -2.19 -0.51 -2.32; Si 2.19 0.51 -2.32; Si 0.51 2.19 -2.32; Si 1.30 -1.30 -3.49; Si -1.30 1.31 -3.49"}, "rearranged structure": {"energy_over_the_lowest_site_eV": -0.64, "nearest_neighbours_A": "1 Si at 2.31, 1 Si at 2.47, 1 Si at 2.54", "height_over_the_clean_slab's_outermost_atom_A": -1.64, "most_displaced_atom_of_the_slab": "Cl, by 2.25 Å, with its neighbours 1 Si at 2.04 Å", "adatom's_Bader_charge_e": 0.03, "adatom's_Hirshfeld_moment_muB": 0.0, "highest_filled_and_lowest_empty_level_at_the_sampled_k_points_from_the_vacuum_eV": {"r²SCAN+rVV10": [-6.05, -4.72]}, "atoms_around_the_adatom_A": "Ge 0.00 0.00 0.00; Si -1.75 1.31 0.72; Si 0.71 1.80 -1.52; Si -1.95 -0.79 -1.42; Cl 2.17 -2.28 1.65; Si 2.18 0.49 -2.82; Si -0.61 -2.26 -2.76; Cl -2.59 0.95 2.55; Si 2.60 -2.72 -0.32; Si 3.55 -0.95 -1.53; Si 1.62 3.62 -0.32; Si 0.81 -3.68 -1.50; Cl 2.05 3.10 1.63; Si -3.79 -1.76 -0.29"}}, "clean_surface": {"band_edges_on_a_Γ_centred_2x2_mesh_from_the_vacuum_eV": {"r²SCAN+rVV10": [-6.15, -4.9], "HSE06+D3(BJ)": [-6.49, -4.8]}, "the_same_at_the_k_points_of_the_adatom's_runs,_which_can_miss_the_edges": {"r²SCAN+rVV10": [-6.22, -4.71], "HSE06+D3(BJ)": [-6.55, -4.6]}}, "free_atom": {"moment_muB": {"r²SCAN+rVV10": 2.0, "rev-vdW-DF2": 2.0, "PBEsol": 2.0, "HSE06+D3(BJ)": 2.0}}, "notes_on_the_results": {"doubts": ["r²SCAN+rVV10 converged on a lower minimum than the one given, which the search's last paths don't include, so it may have missed a lower site.", "The search met a structure in which the atom has gone beneath the surface, or displaced or reacted with its atoms, and which is 0.64 eV lower in r²SCAN+rVV10. So any barriers are those of a metastable adatom, and the barrier to that structure, which wasn't calculated, may be lower.", "In r²SCAN+rVV10 a path between sites that is lower than the hop leads down into a rearranged structure, on the corrected potential. It wasn't counted as a hop, so the atom may well sink or react before it hops, and no rates are given.", "At the rearranged structure an atom far from the adatom has moved by 0.4 Å, so its energy probably depends on the cell's size.", "In r²SCAN+rVV10 the saddle of the hop has partly filled or nearly touching levels, so the energy and moment there may depend on the cell and the k-mesh, and no polaron was sought.", "In HSE06+D3(BJ) the saddle of the hop has partly filled or nearly touching levels, so the energy and moment there may depend on the cell and the k-mesh, and no polaron was sought."]}, "run_times": ["r²SCAN+rVV10 relaxation of a clean slab (80 atoms): 61 s on 16 vCPUs (AMD EPYC).", "search for sites and paths on the learned potential PET-MAD-S v1.6.0 (81 atoms): 152 s on 8 vCPUs (Intel Xeon).", "r²SCAN+rVV10 single points that steer the search in the DFT code, 14 runs (81 atoms): 81 to 381 s each on 16 vCPUs (AMD EPYC, AMD EPYC 9755, Intel Xeon, Intel Xeon 6975P-C).", "search for sites and paths on the learned potential PET-MAD-S v1.6.0, corrected to the DFT points so far, 7 runs (81 atoms): 100 to 300 s each on 8 vCPUs (AMD EPYC, Intel Xeon).", "r²SCAN+rVV10 points that settle a minimum, and its search for lower states, in the DFT code, 7 runs (81 atoms): 194 to 598 s each on 16 vCPUs (AMD EPYC, Intel Xeon).", "r²SCAN+rVV10 points that settle a saddle, and its search for lower states, in the DFT code, 5 runs (81 atoms): 341 to 716 s each on 16 vCPUs (AMD EPYC, Intel Xeon).", "search for sites between the caps, on the learned potential PET-MAD-S v1.6.0 (81 atoms): 88 s on 16 vCPUs (AMD EPYC).", "search for sites between the caps, on the learned potential PET-OMat-S v1.0.0 (81 atoms): 52 s on 16 vCPUs (AMD EPYC).", "r²SCAN+rVV10 single point of a clean slab, with the search for lower states, in the DFT code (80 atoms): 48 s on 16 vCPUs (AMD EPYC).", "r²SCAN+rVV10 states of a free atom in the DFT code (1 atoms): 141 s on 8 vCPUs (AMD EPYC).", "r²SCAN+rVV10 single point of a clean slab, for its band edges, in the DFT code (80 atoms): 9 s on one H200.", "r²SCAN+rVV10 single points for the adatom's vibrations in the DFT code, 2 runs (81 atoms): 191 to 239 s each on 16 vCPUs (AMD EPYC, Intel Xeon).", "rev-vdW-DF2 relaxation of a clean slab, 2 runs (80 atoms): 29 to 65 s each on 16 vCPUs (AMD EPYC).", "rev-vdW-DF2 single point of a clean slab, with the search for lower states, in the DFT code (80 atoms): 61 s on 16 vCPUs (AMD EPYC).", "rev-vdW-DF2 states of a free atom in the DFT code (1 atoms): 90 s on 8 vCPUs (AMD EPYC).", "rev-vdW-DF2 points that settle a saddle, and its search for lower states, in the DFT code, 2 runs (81 atoms): 309 to 1,021 s each on 16 vCPUs (AMD EPYC, Intel Xeon).", "rev-vdW-DF2 points that settle a minimum, and its search for lower states, in the DFT code (81 atoms): 154 s on 16 vCPUs (AMD EPYC).", "PBEsol relaxation of a clean slab, 2 runs (80 atoms): 17 to 48 s each on 16 vCPUs (AMD EPYC).", "PBEsol single point of a clean slab, with the search for lower states, in the DFT code (80 atoms): 51 s on 16 vCPUs (AMD EPYC).", "PBEsol states of a free atom in the DFT code (1 atoms): 46 s on 8 vCPUs (AMD EPYC).", "PBEsol points that settle a saddle, and its search for lower states, in the DFT code, 2 runs (81 atoms): 139 to 183 s each on 16 vCPUs (AMD EPYC, Intel Xeon).", "PBEsol points that settle a minimum, and its search for lower states, in the DFT code (81 atoms): 123 s on 16 vCPUs (AMD EPYC).", "HSE06+D3(BJ) single point of a clean slab, with the search for lower states, in the DFT code (80 atoms): 27 s on one H200.", "HSE06+D3(BJ) states of a free atom in the DFT code (1 atoms): 131 s on 8 vCPUs (Intel Xeon).", "HSE06+D3(BJ) single point of a clean slab, for its band edges, in the DFT code (80 atoms): 8 s on one H200.", "HSE06+D3(BJ) single points, with the search for lower states, in the DFT code (81 atoms): 42 s on one H100."]}